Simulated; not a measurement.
{"material": "amorphous Ge₁₈Sb₁₇Se₆₅", "family": "infrared chalcogenide glasses", "design": {"base": "Se", "second": "Ge", "second_percent": 18, "third": "Sb", "third_percent": 17, "fourth": null, "fourth_percent": 0}, "nominal_atomic_percent": {"Ge": 18.0, "Sb": 17.0, "Se": 65.0}, "method": "One cell of this glass, which learned potentials quenched from the melt and DFT then relaxed. One cell's values scatter about the glass's. The melts were cooled under a load, which was chosen to bring six trial glasses near their measured densities. So fast a quench leaves more disorder than a real glass has, and the composition may really crystallise or unmix. VASP then calculated the cells in r²SCAN+rVV10 at one k-point, without spin. A cell counts as relaxed if no force is over 0.15 eV/Å. A learned potential proposes how the ions follow a strain or a field, and directions in which it slides are pinned. That can leave one cell's modulus a fifth too high. The moduli are Voigt's averages, an upper bound. Neighbours are counted within 0.4 Å of the sum of their covalent radii but not across four-membered rings, and their means are over the atoms. The mean bond length averages each kind of bond's median. The formation energy is from the elements' crystals and molecules, whose runs had their own cutoff and k-meshes, with no correction. The electrons' responses are plain r²SCAN's. The spectrum is of independent electrons on a finer mesh, with the empty bands raised by HSE06's shift. Tauc's line is fitted where α is 100,000 to 400,000 per cm. The index is at 1550 nm, from that spectrum alone. The index leaves out the defects' absorption, below the Tauc gap or under 0.25 eV in r²SCAN. A nearly gapless cell's index can be a fifth from the others'.", "check_against_measurements": {"summary": "Against measurements on chalcogenide films and glasses, this method's mean error, and its root-mean-square error in a change, were: density 3% low and 4% (32 cases, and 1 with no value); Young's modulus 14% low and 20% (32 cases); index 7% high and 11% (18 cases); dielectric constant κ 4% high and 24% (8 cases, and 2 with no value); Tauc gap 22% low and 29% (27 cases). Over amorphous materials of all sorts, they were 1% high and 2% for 50 bond lengths, and 1% high and 13% for 53 coordination numbers. Between like materials the Tauc gap did no better than predicting no change. There were too few cases to judge dielectric constant κ. No formation energy or thermal conductivity was compared.", "properties": {"density": {"bar": "met", "least_change_taken_as_resolved": "10%"}, "Young's modulus": {"bar": "missed, with an error in a change of 20%, against a bar of 13% and 44% for predicting no change", "least_change_taken_as_resolved": "22%"}, "refractive index": {"bar": "missed, with an error in a change of 11%, against a bar of 3.5% and 22% for predicting no change", "least_change_taken_as_resolved": "13%"}, "mean bond length": {"bar": "missed, with an error in a change of 2.7% among films, against a bar of 2% and 22% for predicting no change", "least_change_taken_as_resolved": "4%"}, "mean coordination number": {"bar": "missed, with an error in a change of 13% (15% among films), against a bar of 10% and 69% for predicting no change", "least_change_taken_as_resolved": "17%"}}, "failed": {"Tauc gap, between like materials": "an error in a change of 29%, against a bar of 9% and 24% for predicting no change"}}, "atoms_in_the_cell": {"Ge": 18, "Sb": 18, "Se": 66}, "density_g_per_cm3": 4.602, "youngs_modulus_gpa": 18.34, "mean_coordination": 2.608, "mean_bond_length_angstrom": 2.497, "formation_energy_ev_per_atom": -0.196, "bulk_modulus_gpa": 15.906, "shear_modulus_gpa": 7.012, "failures": [], "structure_from_the_learned_potential": {"cubic_cell_side_angstrom": 14.6, "positions_angstrom": {"Ge": [[8.896, 2.401, 2.028], [6.291, 3.99, 8.168], [11.496, 8.797, 2.101], [8.74, 1.415, 13.098], [1.399, 3.399, 3.199], [4.212, 1.463, 6.826], [4.272, 4.736, 5.201], [10.985, 12.075, 3.557], [1.205, 9.233, 7.83], [10.583, 4.345, 14.246], [12.673, 2.079, 7.778], [2.752, 1.857, 0.13], [0.713, 1.96, 6.233], [14.513, 10.769, 13.436], [13.337, 6.891, 14.187], [7.181, 12.798, 12.424], [14.036, 3.386, 0.315], [8.701, 6.482, 7.35]], "Sb": [[14.244, 12.736, 10.403], [4.435, 6.688, 1.649], [2.684, 10.111, 0.798], [8.335, 9.12, 9.898], [2.424, 12.968, 8.376], [2.149, 8.524, 11.282], [11.808, 0.634, 4.194], [10.245, 2.814, 9.879], [8.177, 9.457, 5.326], [4.53, 5.444, 11.424], [5.719, 8.592, 13.166], [2.582, 14.333, 12.126], [11.802, 10.238, 7.866], [5.739, 11.747, 3.274], [3.141, 9.318, 4.776], [8.79, 10.082, 0.661], [10.351, 12.393, 11.079], [6.223, 0.143, 1.308]], "Se": [[13.302, 7.273, 1.915], [2.237, 8.088, 2.57], [6.053, 14.225, 3.898], [3.027, 3.76, 1.523], [9.187, 12.49, 13.629], [9.271, 1.398, 4.11], [3.595, 14.525, 1.145], [9.176, 10.708, 7.357], [6.561, 2.719, 1.675], [6.794, 4.707, 10.355], [12.83, 3.046, 9.928], [8.31, 8.589, 12.573], [0.171, 10.82, 1.149], [9.52, 0.62, 0.59], [12.086, 13.279, 9.074], [8.205, 4.234, 6.791], [5.896, 1.672, 8.469], [3.785, 13.791, 6.284], [1.223, 6.202, 10.246], [12.223, 13.577, 2.218], [5.408, 11.669, 13.335], [3.057, 11.6, 3.531], [3.248, 10.459, 8.241], [2.002, 11.321, 12.513], [4.155, 13.679, 10.13], [4.982, 2.517, 4.818], [5.639, 6.229, 3.952], [13.812, 8.597, 12.549], [12.148, 2.655, 13.746], [8.65, 3.79, 12.985], [1.499, 1.233, 4.132], [10.472, 7.092, 5.81], [2.351, 2.505, 7.838], [13.72, 3.831, 2.633], [1.638, 6.871, 8.034], [8.775, 11.826, 2.76], [10.912, 13.229, 5.621], [12.982, 12.442, 12.715], [11.362, 10.29, 0.29], [14.122, 9.637, 9.378], [1.935, 5.13, 4.744], [6.032, 10.948, 5.681], [4.713, 7.903, 10.458], [10.383, 0.726, 11.515], [5.866, 8.802, 1.385], [0.465, 1.252, 0.209], [12.048, 10.024, 4.083], [10.877, 9.768, 10.407], [11.18, 6.426, 13.292], [13.658, 3.665, 6.283], [12.166, 7.666, 7.302], [9.488, 6.734, 9.533], [6.832, 7.854, 6.913], [4.503, 5.382, 7.495], [7.819, 12.333, 10.157], [10.063, 4.472, 1.947], [0.484, 0.581, 10.881], [2.6, 7.859, 13.799], [5.941, 5.9, 13.555], [3.418, 2.329, 12.542], [0.466, 5.264, 13.864], [0.643, 9.474, 5.547], [10.403, 1.522, 7.606], [13.997, 0.205, 7.141], [6.602, 0.582, 12.544], [9.35, 7.889, 2.149]]}}, "structure_relaxed_by_dft": {"cubic_cell_side_angstrom": 14.648, "positions_angstrom": {"Ge": [[9.058, 2.351, 1.983], [6.322, 4.073, 8.214], [11.449, 8.707, 2.02], [8.819, 1.327, 13.122], [1.376, 3.36, 3.302], [4.24, 1.499, 6.895], [4.216, 4.754, 5.256], [11.075, 12.019, 3.478], [1.179, 9.42, 7.856], [10.71, 4.265, 14.164], [12.49, 2.128, 7.728], [2.851, 1.914, 0.246], [0.663, 1.94, 6.341], [14.482, 10.785, 13.523], [13.387, 6.847, 14.183], [7.217, 12.797, 12.413], [14.146, 3.364, 0.32], [8.823, 6.503, 7.391]], "Sb": [[14.313, 12.863, 10.556], [4.358, 6.712, 1.648], [2.645, 10.177, 0.783], [8.306, 9.208, 9.898], [2.389, 13.194, 8.449], [2.225, 8.685, 11.296], [11.979, 0.535, 4.127], [9.825, 2.56, 9.723], [8.256, 9.454, 5.334], [4.593, 5.542, 11.466], [5.769, 8.598, 13.251], [2.482, 14.607, 12.255], [11.845, 10.27, 7.89], [5.771, 11.792, 3.257], [3.097, 9.383, 4.765], [8.764, 10.094, 0.639], [10.395, 12.456, 11.071], [6.351, 0.129, 1.387]], "Se": [[13.242, 7.16, 1.864], [2.19, 8.151, 2.572], [6.164, 14.235, 3.948], [3.052, 3.787, 1.679], [9.276, 12.447, 13.569], [9.465, 1.406, 4.082], [3.722, 14.615, 1.219], [9.215, 10.715, 7.397], [6.717, 2.698, 1.708], [6.871, 4.924, 10.352], [12.275, 3.38, 9.73], [8.334, 8.608, 12.579], [0.118, 10.775, 1.191], [9.647, 0.546, 0.546], [12.104, 13.362, 9.201], [8.329, 4.228, 6.935], [5.892, 1.774, 8.587], [3.965, 13.836, 6.462], [1.321, 6.382, 10.229], [12.328, 13.519, 2.136], [5.484, 11.588, 13.312], [3.092, 11.678, 3.544], [3.184, 10.664, 8.298], [1.883, 11.474, 12.633], [4.054, 13.871, 10.283], [4.987, 2.546, 4.88], [5.512, 6.301, 3.996], [13.894, 8.606, 12.586], [12.299, 2.564, 13.756], [8.745, 3.704, 12.923], [1.477, 1.179, 4.254], [10.621, 7.024, 5.872], [2.331, 2.457, 7.934], [13.763, 3.759, 2.649], [1.696, 7.079, 8.006], [8.833, 11.836, 2.722], [11.105, 13.154, 5.552], [12.933, 12.475, 12.788], [11.336, 10.203, 0.204], [14.155, 9.738, 9.438], [1.851, 5.092, 4.868], [6.07, 10.883, 5.635], [4.799, 8.031, 10.561], [10.478, 0.654, 11.537], [5.851, 8.803, 1.418], [0.579, 1.24, 0.289], [12.06, 9.93, 3.996], [10.844, 9.83, 10.461], [11.284, 6.344, 13.188], [13.643, 3.655, 6.287], [12.249, 7.709, 7.416], [9.586, 6.878, 9.599], [6.93, 7.818, 6.905], [4.499, 5.414, 7.546], [7.895, 12.434, 10.126], [10.201, 4.432, 1.824], [0.368, 0.708, 10.983], [2.701, 7.931, 13.79], [5.989, 5.901, 13.634], [3.438, 2.473, 12.691], [0.515, 5.262, 13.908], [0.61, 9.616, 5.558], [10.312, 1.241, 7.534], [13.928, 0.252, 7.309], [6.656, 0.529, 12.568], [9.277, 7.841, 2.037]]}}, "run_times": ["melt and quench on a learned NEP in LAMMPS, and an anneal on PET-MAD-S 1.6, 6 runs (98 to 102 atoms): 834 to 883 s each on 4 vCPUs (AMD EPYC).", "r²SCAN+rVV10 relaxation in VASP, 6 runs (98 to 102 atoms): 378 to 1,311 s each on 16 vCPUs (AMD EPYC, Intel Xeon).", "r²SCAN response to a field in VASP, 4 runs (98 to 102 atoms): 921 to 1,994 s each on 16 vCPUs (AMD EPYC, Intel Xeon).", "r²SCAN+rVV10 force constants in VASP, 4 runs (98 to 102 atoms): 414 to 654 s each on 16 vCPUs (AMD EPYC, Intel Xeon).", "r²SCAN+rVV10 elastic constants in VASP, 6 runs (98 to 102 atoms): 692 to 1,683 s each on 16 vCPUs (AMD EPYC, Intel Xeon).", "HSE06 levels in VASP, 4 runs (98 to 102 atoms): 95 to 159 s each on 16 vCPUs (AMD EPYC, Intel Xeon).", "r²SCAN optical spectrum in VASP, 4 runs (98 to 102 atoms): 358 to 599 s each on 16 vCPUs (AMD EPYC, Intel Xeon)."]}